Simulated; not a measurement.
{"formula": "LuSeBr", "space_group": "Pmmn", "property": "effective masses", "method": {"name": "r²SCAN+rVV10 without spin–orbit coupling or phonons, as the bare bands' conductivity masses, averaged over each edge's carriers at 300 K", "program": "The DFT code and BoltzTraP2 26.3.1", "known_error": "In our tests against HSE06 with spin–orbit coupling, r²SCAN's mean masses were 8% off for the electrons of 12 semiconductors and 13% off for the holes of nine, which were mostly too light."}, "notes": ["The layers lie in the ab plane.", "A carrier's mass is the harmonic mean over directions.", "The distance to the next band is the least at one k-point, among the states within 0.1 eV of the edge.", "Values are capped at 50 mₑ. A heavier mass is only rough, and the interpolation's noise can make it far too light.", "The remaining notes are on the crystal's structure and ground state.", "The gap in r²SCAN+rVV10 is typically 20 to 30% too narrow, by our tests."], "caution": "The crystal's structure or ground state is in some doubt; see the notes after the results.", "values": {"electron_mass_mₑ": 0.74, "electron_masses_by_direction_mₑ": {"along a": 0.46, "along c": 1.0, "along b": 1.1}, "electron_mass_within_layers_mₑ": 0.66, "electron_density_of_states_mass_mₑ": 1.1, "effective_density_of_conduction_states_at_300_K_per_cm3": 2.8e+19, "conduction_bottom_at": "Γ", "distance_to_the_next_conduction_band_eV": 0.0, "hole_mass_mₑ": 0.68, "hole_masses_by_direction_mₑ": {"along a": 0.34, "along b": 0.69, "along c": "over 50"}, "hole_mass_within_layers_mₑ": 0.45, "hole_density_of_states_mass_mₑ": 1.6, "effective_density_of_valence_states_at_300_K_per_cm3": 4.9e+19, "valence_top_at": "Γ", "distance_to_the_next_valence_band_eV": 0.11}, "structure": {"origin_choice": 2, "cell": {"a": 3.986, "b": 5.524, "c": 7.901}, "sites": [["Lu", "2a", 0.25, 0.25, 0.1399], ["Se", "2b", 0.25, 0.75, 0.109], ["Br", "2b", 0.25, 0.75, 0.6207]], "relaxed_in": "r²SCAN+rVV10", "starting_structure": "a calculated one, made by putting other elements into a structure from the Materials Project or the Crystallography Open Database and relaxing it with the learned potential PET-OMat"}, "ground_state": {"method": "r²SCAN+rVV10", "program": "dft", "energy_above_hull_meV_per_atom": 0, "magnetic_order": "none"}, "notes_on_the_results": {"notes": ["Holes, whose edge lies at Γ: 0.34 mₑ along a, 0.69 along b and 160 along c, with a harmonic mean of 0.68. Within the layers the mass runs from 0.34 mₑ along a to 0.69 along b, with a harmonic mean of 0.45. Their density-of-states mass, with all bands and valleys, is 1.55 mₑ. At the edge's own wavevector, the next band lies 0.17 eV lower. Among the states within 0.1 eV of the edge, that vertical distance falls to about 0.11 eV.", "The remaining notes are on the crystal's structure and ground state.", "The crystal's relaxation moved far from the starting structure."]}, "run_times": {"this_property": ["r²SCAN+rVV10 single point with band energies (6 atoms, 48 k-points, bands at 69 k-points): 16 s on 4 vCPUs (Intel Xeon).", "r²SCAN+rVV10 single point with band energies, 5 runs (6 atoms, 48 k-points): from 6 s (bands at 252 k-points) to 13 s (bands at 320 k-points) on 16 vCPUs (Intel Xeon), summing to 48 s.", "BoltzTraP2, band interpolation and Boltzmann transport (6 atoms, 5 bands, 794 irreducible k-points): 26 s on 4 vCPUs (AMD EPYC).", "Together these used 16 vCPU-minutes."]}}